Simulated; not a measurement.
{"formula": "SrSn2Se4", "space_group": "Cmcm", "property": "Bader charges", "method": {"name": "r²SCAN+rVV10, with Bader's analysis of the density", "program": "our DFT code", "known_error": "In our tests on over 100 crystals, our DFT code's and VASP's mean charges of an element differed by 0.01 e in the median, and by about 0.3 e at most, in perchlorates, where our DFT code's match a calculation with all the electrons."}, "notes": ["Sites are numbered by element in the order of the structure's list, and are given only where an element's atoms differ by 0.05 e or more.", "A Bader charge is not an oxidation state: in a salt it's usually smaller, and in an alloy it also counts how the atoms share the space.", "Our own script averages the atoms' charges, and gives any maximum of the density on a bond between two like atoms of a non-metal or metalloid to those atoms.", "Electrons between the atoms, as in an electride, count as an atom's unless the density has a maximum there.", "The values leave out spin–orbit coupling."], "structure": {"cell": {"a": 4.146, "b": 13.097, "c": 13.898}, "sites": [["Sr", "4c", 0, 0.1065, 0.25], ["Sn", "8f", 0, 0.3675, 0.0653], ["Se", "4a", 0, 0, 0], ["Se", "4c", 0, 0.4339, 0.25], ["Se", "8f", 0, 0.2731, 0.6128]], "relaxed_in": "r²SCAN+rVV10", "starting_structure": "a calculated one from the Alexandria database"}, "values": {"mean_charges_e": {"Sr": 1.53, "Sn": 1.15, "Se": -0.96}, "charges_of_unlike_sites_e": {"Se1": -0.91, "Se2": -1.0, "Se3": -0.96}, "mean_basin_volumes_Å3": {"Sr": 20.0, "Sn": 19.6, "Se": 32.4}}, "ground_state": {"method": "r²SCAN+rVV10", "program": "our DFT code", "energy_above_hull_meV_per_atom": 50, "magnetic_order": "none"}, "run_times": {"this_property": ["Our DFT code, r²SCAN+rVV10 single point with Bader charges (14 atoms, 240 k-points): 56 s on 16 vCPUs (Intel Xeon)."]}}